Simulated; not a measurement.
{"formula": "Sr5PtAu", "space_group": "P2_1/m", "property": "Mössbauer parameters", "of": {"nucleus": "197Au"}, "method": {"name": "r²SCAN", "program": "dft", "known_error": "Those of linear gold(I) were 11 to 38% too small, and those of square-planar gold(III) up to 1.9 mm/s off, most of all where the measured one is near zero."}, "notes": ["Spin–orbit coupling is left out, which can move the gradients at and beside Pt and Au. In our tests it moved some heavy elements' by next to nothing, and Bi's in Bi₂Se₃ by over half.", "The line was fitted to shifts from −1.47 to +2.45 mm/s, so one outside that range may be further off."], "values": {"sites": {"Au": {"isomer_shift_mm_per_s": null, "quadrupole_splitting_mm_per_s": -1.08, "Vzz_1e21_V_per_m2": -10.2, "asymmetry": 0.0, "Vzz_axis": "at 78° to its shortest bond (to Sr)"}}}, "structure": {"cell": {"a": 8.583, "b": 4.531, "c": 14.069, "beta": 92.39}, "sites": [["Sr", "2e", 0.0661, 0.25, 0.1704], ["Sr", "2e", 0.3451, 0.25, 0.7798], ["Sr", "2e", 0.3568, 0.25, 0.3695], ["Sr", "2e", 0.671, 0.25, 0.9803], ["Sr", "2e", 0.8578, 0.25, 0.4291], ["Pt", "2e", 0.4396, 0.25, 0.1512], ["Au", "2e", 0.9372, 0.25, 0.6606]], "relaxed_in": "r²SCAN", "starting_structure": "a calculated one from the Alexandria database"}, "ground_state": {"method": "r²SCAN", "program": "dft", "energy_above_hull_meV_per_atom": 48, "magnetic_order": "none"}, "notes_on_the_results": {"notes": ["The parameters are for atoms at rest. Velocities are for the γ ray of 77.3 keV. The splitting has the sign of eQVzz, for the ground level's tabulated quadrupole moment Q of +547 mb (Stone, IAEA, INDC(NDS)-0833, 2021).", "At Au the isomer shift comes out as +7.06 mm/s.", "By Löwdin's projections in the DFT code, Au's d orbitals hold 9.69 electrons, and dxy + dx²−y² − (dxz + dyz)/2 − dz² is −0.01, with z along the axis of Vzz. These counts move charge from anions to cations, so they compare only between sites with like neighbours, and to about 0.03 electron. A positive imbalance makes Vzz more positive, but uneven p orbitals, which aren't counted, often outweigh it.", "The isomer shift is against a source in Pt, from the density at the nucleus by a straight line that is fitted to the measured shifts of 12 sites. It misses those by nearly a fifth of their range, so the shift isn't given as a value."]}, "run_times": {"this_property": ["r²SCAN single point with electric field gradients (14 atoms, 336 k-points): 63 s on 16 vCPUs (Intel Xeon).", "r²SCAN single point with electric field gradients on a coarser k-mesh as a check (14 atoms, 162 k-points): 2.0 min on 4 vCPUs (Intel Xeon).", "r²SCAN single point (14 atoms, 162 k-points): 20 s on 16 vCPUs (AMD EPYC).", "Together these used 30 vCPU-minutes."]}}